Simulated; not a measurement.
{"formula": "Sc4RhPt3", "space_group": "P4/mmm", "property": "Bader charges", "method": {"name": "r²SCAN, with Bader's analysis of the density", "program": "our DFT code", "known_error": "In our tests on over 100 crystals, our DFT code's and VASP's mean charges of an element differed by 0.01 e in the median, and by about 0.3 e at most, in perchlorates, where our DFT code's match a calculation with all the electrons."}, "notes": ["Sites are numbered by element in the order of the structure's list, and are given only where an element's atoms differ by 0.05 e or more.", "A Bader charge is not an oxidation state: in a salt it's usually smaller, and in an alloy it also counts how the atoms share the space.", "Our own script averages the atoms' charges, and gives any maximum of the density on a bond between two like atoms of a non-metal or metalloid to those atoms.", "Electrons between the atoms, as in an electride, count as an atom's unless the density has a maximum there.", "The values leave out spin–orbit coupling."], "structure": {"cell": {"a": 4.61, "c": 6.566}, "sites": [["Sc", "4i", 0, 0.5, 0.2491], ["Rh", "1a", 0, 0, 0], ["Pt", "1b", 0, 0, 0.5], ["Pt", "1c", 0.5, 0.5, 0], ["Pt", "1d", 0.5, 0.5, 0.5]], "relaxed_in": "r²SCAN", "starting_structure": "a calculated one from the Alexandria database"}, "values": {"mean_charges_e": {"Sc": 1.66, "Rh": -1.41, "Pt": -1.74}, "charges_of_unlike_sites_e": {"Pt1": -1.74, "Pt2": -1.83, "Pt3": -1.66}, "mean_basin_volumes_Å3": {"Sc": 10.1, "Rh": 23.1, "Pt": 25.4}}, "ground_state": {"method": "r²SCAN", "program": "our DFT code", "energy_above_hull_meV_per_atom": 18, "magnetic_order": "none"}, "run_times": {"this_property": ["Our DFT code, r²SCAN single point with Bader charges (8 atoms, 640 k-points): 19 s on 4 vCPUs (AMD EPYC)."]}}